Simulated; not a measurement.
{"material": "amorphous SiO₂/largely crystalline HfO₂ with an oxide layer of 50% Be and 50% P", "family": "dipole layers between amorphous silica and largely crystalline hafnia", "design": {"dopant": "Be", "codopant": "P", "share": 50}, "added_cations_1e14_per_cm2": {"Be": 3.63, "P": 3.63}, "method": "Learned potentials made this structure. NEP89 quenched the two films, and PET-MAD relaxed them, and then, with every mass set to 25 u, melted the middle of the stack at 5000 K, held it at 3200 K for 4.5 ps, cooled it to 1400 K in 9 ps and then to 100 K, and relaxed it. r²SCAN at 500 eV (PAW, Γ point, dipole correction) then relaxed it for up to 12 steps, towards 0.12 eV/Å. Atoms tagged 0 stayed where the potentials put them, and those tagged 2 moved as one body. The undoped stacks' and crystalline oxides' values were calculated beforehand in the DFT code, with the same PAW files. A threshold shift is the vacuum step of a blank, which is the same stack with a layer of HfO₂, less this stack's. In trials with P alone, no chain of bonds joined the silica to the hafnia in 3 of 16 cells. The shift of such a cell is that of two separate faces with the oxide between them, and not of a bonded gate stack.", "check_against_measurements": "This method missed its check: for six elements, differences between mean shifts were 0.32 V off, where 0.25 was allowed and predicting no change gives 0.44. That supports a large change's direction, and not its size. The other quantities are unchecked. No measured shift was compared for Be. No measured shift was compared for P.", "limits": "There is no silicon channel, gate metal or fixed charge, and the layer was put at the interface by hand. The potentials have no explicit long-range electrostatics. PET-MAD's energies favour large dipoles more than r²SCAN's do, so it probably exaggerates differences between layers. The slab's free faces can set its gap. The melt's height is fixed by an assumed volume for each oxide, which the added thickness mostly repeats.", "note": "This is one small glass. Its step scatters from glass to glass by 0.6 to 1.2 V, depending on the layer, so only the mean of many is a prediction. A state's shares are as the DFT code divides it among the atoms, and another division would give other shares.", "zero_of_the_shifts": "The blank only adds HfO₂ to HfO₂, which should shift nothing, yet its vacuum step lies 0.26 ± 0.05 V from that of the stack with no layer, for an unknown cause. So the zero of these shifts is unsure by about that much, and those from the blank were mostly more negative than the measured ones. This layer's mean shift is negative from the blank and positive from the stack with no layer, so the calculation doesn't show which way it moves a threshold.", "threshold_shift_of_all_cells_V": {"mean": -0.254, "standard_error": 0.106, "cells": 126, "mean_from_the_stack_with_no_layer": 0.026}, "r2SCAN": {"vacuum_step_hafnia_less_silica_eV": -0.606, "slab_gap_eV": 3.997, "highest_filled_state_shares": {"O": 0.96, "Si": 0.0, "Hf": 0.03, "Be": 0.01, "P": 0.0}, "lowest_empty_state_shares": {"O": 0.65, "Si": 0.33, "Hf": 0.0, "Be": 0.01, "P": 0.0}, "threshold_shift_V": -0.142, "largest_force_left_eV_per_angstrom": 0.925, "dopants": {"Be": {"effective_coordination_number": 3.19, "oxygen_bond_angstrom": 1.593, "share_of_its_oxygens_on_Si": 0.08, "share_of_its_oxygens_on_Hf": 0.67}, "P": {"effective_coordination_number": 3.97, "oxygen_bond_angstrom": 1.541, "share_of_its_oxygens_on_Si": 0.12, "share_of_its_oxygens_on_Hf": 0.69}}, "Si_O_Si_bridges": 45, "oxygens_on_one_Si": 5, "O_O_bonds": 0}, "structure_from_the_learned_potentials": {"cell_angstrom": [10.5, 10.5, 29.0], "elements": "O Si Si O Si Si O O O O O O O O Si Si O Si O O Si O Si O O O O O O O O O Si Si Si Si O Si O O O O O O O O O Si Si Si O O Si O Si Si Si O O Si O Si O O O O O O O O Si O O O O Hf O Hf Hf O O Hf O O Hf O O O O O O O O O Hf O O O O Hf Hf O Hf Hf Hf O O Hf O Hf O O Hf Hf Hf O Hf O Hf Hf O Hf O O O O O O O O O O O O Hf O O Hf O O Hf Hf O O O O O Be O Be P Be O P O O P Be O O O O O O P O", "tags": "0011110101001001111010101000011110000011100111111000010001011110000010012121122121112112222211121212122112222122222112121111111221211112222112121111111111111111111111", "positions_angstrom": [[3.792, 8.636, 7.68], [7.759, 6.128, 5.947], [8.922, 0.982, 8.959], [5.262, 9.54, 12.237], [10.357, 8.797, 8.852], [1.813, 9.998, 10.963], [2.529, 9.743, 5.751], [3.658, 4.978, 9.771], [0.84, 8.974, 7.554], [9.703, 7.329, 9.028], [9.82, 1.981, 8.082], [0.315, 0.647, 6.062], [0.703, 9.114, 10.185], [5.934, 2.507, 5.656], [5.158, 8.145, 8.421], [6.644, 10.263, 11.673], [7.654, 3.609, 11.892], [3.179, 1.221, 9.042], [4.565, 9.836, 16.674], [5.305, 6.587, 8.039], [0.686, 2.192, 12.289], [7.894, 6.068, 7.558], [4.869, 5.591, 12.09], [7.062, 10.428, 5.611], [6.325, 3.112, 9.696], [6.581, 5.103, 5.499], [7.075, 1.338, 7.808], [5.059, 8.904, 5.373], [7.426, 7.683, 5.538], [4.903, 8.442, 9.961], [2.703, 9.008, 11.881], [6.172, 0.392, 10.217], [7.19, 4.254, 10.533], [0.003, 4.905, 6.086], [1.467, 10.311, 6.835], [2.9, 5.617, 5.88], [6.392, 8.9, 7.678], [5.436, 4.038, 5.964], [3.898, 4.259, 12.083], [4.117, 6.975, 11.804], [8.488, 1.512, 10.31], [0.161, 3.307, 5.932], [8.515, 2.015, 5.76], [6.131, 5.419, 11.059], [1.025, 0.808, 11.488], [7.721, 9.037, 11.771], [2.997, 2.566, 9.88], [7.995, 2.359, 12.849], [6.065, 1.599, 9.15], [7.073, 1.446, 6.19], [10.377, 5.223, 7.684], [4.625, 1.343, 8.388], [3.629, 8.592, 6.044], [8.451, 4.966, 9.726], [6.535, 8.962, 6.039], [9.963, 1.967, 6.462], [4.356, 5.309, 8.303], [1.462, 3.489, 11.576], [9.2, 5.596, 5.364], [2.937, 3.859, 10.824], [3.051, 10.498, 10.05], [4.233, 8.546, 11.464], [9.188, 9.932, 8.632], [1.372, 5.433, 5.412], [4.016, 4.548, 5.293], [2.956, 5.472, 7.505], [5.168, 4.098, 7.579], [2.117, 0.875, 7.909], [7.396, 2.781, 14.277], [3.246, 7.139, 5.472], [9.157, 5.873, 8.537], [7.184, 0.968, 12.582], [4.483, 7.421, 23.707], [5.203, 1.993, 16.567], [0.985, 10.235, 23.662], [6.062, 10.076, 19.645], [10.066, 8.575, 18.39], [0.985, 3.615, 22.172], [4.485, 8.867, 22.185], [1.02, 3.737, 19.979], [6.237, 5.03, 21.691], [2.742, 5.269, 19.394], [9.101, 6.046, 18.037], [6.226, 8.715, 17.993], [4.484, 3.614, 22.175], [7.418, 0.055, 16.604], [0.836, 1.657, 16.262], [6.237, 10.28, 21.701], [0.984, 4.981, 23.647], [7.982, 10.234, 23.662], [7.987, 4.982, 23.648], [2.735, 5.029, 21.692], [8.076, 4.081, 20.016], [7.207, 6.819, 19.562], [2.786, 10.333, 19.506], [7.982, 2.177, 23.703], [10.082, 6.129, 15.319], [7.982, 7.422, 23.706], [6.799, 1.27, 18.677], [6.234, 6.277, 23.278], [8.206, 7.767, 18.153], [4.483, 2.175, 23.706], [0.985, 8.869, 22.188], [1.304, 2.463, 18.124], [6.511, 3.527, 15.872], [2.735, 2.5, 21.89], [9.735, 7.754, 21.896], [7.984, 8.868, 22.186], [9.733, 10.281, 21.706], [6.294, 5.126, 19.586], [6.234, 7.754, 21.895], [2.734, 10.281, 21.703], [9.734, 6.276, 23.278], [9.733, 1.033, 23.286], [2.734, 6.276, 23.278], [1.091, 9.07, 20.179], [9.905, 4.989, 19.436], [0.984, 2.177, 23.702], [9.932, 10.165, 19.616], [6.234, 1.03, 23.284], [0.362, 4.219, 17.576], [1.302, 5.343, 16.114], [1.961, 3.61, 15.342], [4.565, 0.996, 19.793], [3.013, 1.184, 17.88], [4.78, 7.0, 15.905], [6.042, 4.056, 17.918], [9.734, 2.502, 21.892], [4.488, 10.233, 23.659], [4.451, 6.365, 19.093], [4.486, 4.98, 23.648], [4.711, 4.499, 15.567], [1.002, 6.422, 19.552], [1.013, 1.0, 19.503], [4.106, 7.818, 17.674], [9.735, 5.029, 21.69], [6.233, 2.501, 21.891], [7.983, 3.616, 22.173], [2.735, 7.755, 21.895], [4.536, 3.914, 20.087], [4.664, 2.544, 18.436], [2.734, 1.032, 23.285], [8.014, 9.379, 19.954], [0.984, 7.421, 23.706], [2.946, 3.665, 18.141], [5.242, 5.88, 13.673], [2.508, 6.252, 17.414], [4.012, 0.823, 16.415], [2.839, 5.984, 14.706], [1.029, 7.96, 18.971], [8.563, 6.471, 15.188], [8.031, 8.053, 12.78], [8.365, 7.003, 13.722], [1.836, 2.081, 15.171], [7.675, 5.269, 15.46], [8.158, 7.65, 16.092], [7.867, 1.207, 17.519], [6.076, 9.734, 16.784], [2.414, 8.734, 18.226], [4.399, 8.988, 19.994], [8.029, 2.545, 16.869], [1.338, 1.873, 13.735], [3.108, 1.286, 15.225], [9.224, 0.912, 18.184], [4.334, 5.845, 14.981], [9.632, 2.293, 12.681]]}, "structure_after_r2SCAN": {"cell_angstrom": [10.5, 10.5, 29.0], "elements": "O Si Si O Si Si O O O O O O O O Si Si O Si O O Si O Si O O O O O O O O O Si Si Si Si O Si O O O O O O O O O Si Si Si O O Si O Si Si Si O O Si O Si O O O O O O O O Si O O O O Hf O Hf Hf O O Hf O O Hf O O O O O O O O O Hf O O O O Hf Hf O Hf Hf Hf O O Hf O Hf O O Hf Hf Hf O Hf O Hf Hf O Hf O O O O O O O O O O O O Hf O O Hf O O Hf Hf O O O O O Be O Be P Be O P O O P Be O O O O O O P O", "tags": "0011110101001001111010101000011110000011100111111000010001011110000010012121122121112112222211121212122112222122222112121111111221211112222112121111111111111111111111", "positions_angstrom": [[3.792, 8.636, 7.68], [7.759, 6.128, 5.947], [9.357, 0.972, 9.249], [5.556, 9.548, 12.199], [10.476, 8.754, 8.93], [2.037, 9.922, 11.044], [2.529, 9.743, 5.751], [3.734, 5.007, 9.801], [0.84, 8.974, 7.554], [9.75, 7.316, 9.064], [9.82, 1.981, 8.082], [0.315, 0.647, 6.062], [0.877, 9.086, 10.238], [5.934, 2.507, 5.656], [5.158, 8.145, 8.421], [6.965, 10.201, 11.634], [8.084, 3.445, 11.761], [3.186, 1.234, 9.048], [5.961, 10.036, 16.614], [5.305, 6.587, 8.039], [1.184, 2.138, 12.551], [7.894, 6.068, 7.558], [5.256, 5.51, 12.129], [7.062, 10.428, 5.611], [6.515, 2.992, 9.709], [6.581, 5.103, 5.499], [7.075, 1.338, 7.808], [5.059, 8.904, 5.373], [7.426, 7.683, 5.538], [5.002, 8.434, 9.966], [2.977, 8.895, 11.865], [6.573, 0.397, 10.164], [7.408, 4.129, 10.506], [0.003, 4.905, 6.086], [1.467, 10.311, 6.835], [2.9, 5.617, 5.88], [6.392, 8.9, 7.678], [5.436, 4.038, 5.964], [4.252, 4.206, 12.074], [4.526, 6.925, 11.932], [9.268, 1.442, 10.694], [0.161, 3.307, 5.932], [8.515, 2.015, 5.76], [6.399, 5.302, 10.999], [1.383, 0.714, 11.757], [8.004, 8.942, 11.599], [3.068, 2.596, 9.871], [8.486, 2.228, 12.752], [6.116, 1.537, 9.097], [7.073, 1.446, 6.19], [10.377, 5.223, 7.684], [4.625, 1.343, 8.388], [3.629, 8.592, 6.044], [8.599, 4.882, 9.675], [6.535, 8.962, 6.039], [9.963, 1.967, 6.462], [4.356, 5.309, 8.303], [1.801, 3.467, 11.755], [9.2, 5.596, 5.364], [3.174, 3.854, 10.89], [3.159, 10.491, 10.036], [4.528, 8.478, 11.533], [9.338, 9.936, 8.8], [1.372, 5.433, 5.412], [4.016, 4.548, 5.293], [2.956, 5.472, 7.505], [5.168, 4.098, 7.579], [2.117, 0.875, 7.909], [7.872, 2.746, 14.143], [3.246, 7.139, 5.472], [9.157, 5.873, 8.537], [7.602, 0.842, 12.572], [5.958, 7.628, 23.598], [6.408, 2.167, 16.51], [2.46, 10.442, 23.553], [7.52, 10.233, 19.53], [11.56, 8.935, 18.19], [2.46, 3.822, 22.063], [5.96, 9.074, 22.076], [2.39, 4.047, 19.909], [7.712, 5.237, 21.582], [4.152, 5.495, 19.296], [11.222, 6.473, 17.51], [7.648, 8.782, 17.884], [5.959, 3.821, 22.065], [8.892, 0.12, 16.616], [2.05, 1.708, 16.41], [7.712, 10.487, 21.592], [2.459, 5.188, 23.538], [9.457, 10.441, 23.552], [9.462, 5.189, 23.538], [4.21, 5.236, 21.582], [9.542, 4.239, 19.866], [9.198, 6.72, 19.206], [4.22, 10.484, 19.437], [9.457, 2.384, 23.594], [11.162, 6.16, 14.832], [9.457, 7.628, 23.597], [8.135, 1.463, 18.528], [7.708, 6.484, 23.168], [9.838, 7.962, 17.808], [5.957, 2.382, 23.596], [2.46, 9.076, 22.078], [2.668, 2.616, 18.162], [7.604, 3.69, 15.786], [4.21, 2.707, 21.781], [11.21, 7.961, 21.786], [9.459, 9.075, 22.077], [11.208, 10.488, 21.596], [7.752, 5.292, 19.464], [7.708, 7.961, 21.785], [4.209, 10.488, 21.594], [11.208, 6.482, 23.168], [11.208, 1.24, 23.177], [4.209, 6.483, 23.168], [2.509, 9.278, 20.069], [11.296, 5.298, 19.292], [2.459, 2.384, 23.593], [11.346, 10.413, 19.515], [7.709, 1.236, 23.175], [1.528, 4.195, 17.611], [2.178, 5.573, 16.244], [2.819, 3.787, 15.352], [5.987, 1.142, 19.738], [4.369, 1.31, 17.832], [5.827, 7.21, 15.665], [7.455, 4.173, 17.871], [11.208, 2.709, 21.783], [5.963, 10.44, 23.55], [5.965, 6.533, 18.908], [5.96, 5.187, 23.538], [5.773, 4.723, 15.745], [2.433, 6.675, 19.581], [2.447, 1.207, 19.552], [5.531, 8.009, 17.526], [11.21, 5.236, 21.581], [7.707, 2.708, 21.782], [9.458, 3.823, 22.064], [4.21, 7.962, 21.786], [6.003, 4.109, 20.0], [6.019, 2.691, 18.415], [4.209, 1.238, 23.176], [9.46, 9.54, 19.826], [2.459, 7.628, 23.597], [4.298, 3.802, 18.16], [5.937, 5.739, 13.582], [3.711, 6.324, 17.418], [5.241, 1.031, 16.333], [3.751, 6.078, 14.819], [2.487, 8.166, 18.877], [9.672, 6.543, 14.832], [8.674, 8.012, 12.487], [9.303, 7.122, 13.424], [2.844, 2.249, 15.211], [8.771, 5.36, 15.169], [9.399, 7.7, 15.832], [9.246, 1.412, 17.404], [7.478, 9.874, 16.726], [3.868, 8.868, 18.161], [5.872, 9.157, 19.904], [9.278, 2.654, 16.56], [2.088, 1.904, 13.896], [4.205, 1.583, 15.153], [10.57, 1.261, 18.187], [5.25, 5.932, 15.007], [10.141, 2.248, 12.973]]}, "run_times": ["melt and quench of 2 cells with the learned potential PET-MAD, 64 runs (166 atoms): 2,256 to 5,092 s each on 4 vCPUs (AMD EPYC, Intel Xeon).", "r²SCAN relaxation, 126 runs (166 atoms): 120 to 810 s each on 16 vCPUs (AMD EPYC, Intel Xeon).", "HSE06 single point, 4 runs (166 atoms): 592 to 668 s each on 16 vCPUs (AMD EPYC, Intel Xeon)."]}